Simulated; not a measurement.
{"formula": "Cu2AlBSe4", "space_group": "I-4", "property": "shifts of the vibrations at Γ with pressure", "method": {"name": "harmonic modes at Γ, from force constants by perturbation theory in r²SCAN, in cells with 2% less and more volume, with the shape and atoms relaxed", "program": "The DFT code, with our own scripts for the modes and their slopes", "known_error": "In our tests on 14 insulators without moments, half of 62 measured slopes, all under 10 cm⁻¹ per GPa, were met within 0.4, and nine in ten within 1.1."}, "notes": ["A Grüneisen parameter is −d ln ν/d ln V, and a slope is that times the frequency over the bulk modulus, both at zero pressure and 0 K.", "In our tests, two codes' Grüneisen parameters differed by up to 0.15 for lines above 170 cm⁻¹, and mostly by up to 0.4 for those from 90 to 150, and none under 90 was compared. For a line near 90 cm⁻¹ that pressure softens fast, they were −5.9 and −4.4.", "Polar modes are taken at their transverse frequencies.", "The remaining notes are on the crystal's structure and ground state.", "r²SCAN puts Cu's and Ag's filled d levels too high, so such a compound's gap is typically 0.6 to 1.1 eV too narrow, and can close."], "values": {"highest_mode_slope_cm-1_per_GPa": 8.6, "highest_mode_gruneisen_parameter": 1.32, "least_gruneisen_parameter_of_modes_from_50_cm-1": -0.4, "modes": [{"frequency_cm-1": 69, "symmetry": "E", "allowed_in": "Raman and infrared", "gruneisen_parameter": -0.4, "slope_cm-1_per_GPa": -0.3, "kinetic_energy_and_motion": "Cu 58%, Se 40%"}, {"frequency_cm-1": 101, "symmetry": "B", "allowed_in": "Raman and infrared", "gruneisen_parameter": 1.4, "slope_cm-1_per_GPa": 1.6, "kinetic_energy_and_motion": "Cu 82%, Se 16%"}, {"frequency_cm-1": 113, "symmetry": "B", "allowed_in": "Raman and infrared", "gruneisen_parameter": 0.9, "slope_cm-1_per_GPa": 1.3, "kinetic_energy_and_motion": "Cu 48%, Se 39%"}, {"frequency_cm-1": 134, "symmetry": "E", "allowed_in": "Raman and infrared", "gruneisen_parameter": 1.1, "slope_cm-1_per_GPa": 1.9, "kinetic_energy_and_motion": "Cu 48%, Se 42%"}, {"frequency_cm-1": 175, "symmetry": "E", "allowed_in": "Raman and infrared", "gruneisen_parameter": 2.14, "slope_cm-1_per_GPa": 4.5, "kinetic_energy_and_motion": "Se 57%, Cu 39%; stretches Cu–Se"}, {"frequency_cm-1": 194, "symmetry": "A", "allowed_in": "Raman", "gruneisen_parameter": 1.44, "slope_cm-1_per_GPa": 3.4, "kinetic_energy_and_motion": "Se 100%; bends BSe₄ groups"}, {"frequency_cm-1": 200, "symmetry": "A", "allowed_in": "Raman", "gruneisen_parameter": 1.36, "slope_cm-1_per_GPa": 3.3, "kinetic_energy_and_motion": "Se 100%; turns BSe₄ groups"}, {"frequency_cm-1": 203, "symmetry": "B", "allowed_in": "Raman and infrared", "gruneisen_parameter": 1.52, "slope_cm-1_per_GPa": 3.7, "kinetic_energy_and_motion": "Se 85%; bends BSe₄ groups"}, {"frequency_cm-1": 208, "symmetry": "E", "allowed_in": "Raman and infrared", "gruneisen_parameter": 2.01, "slope_cm-1_per_GPa": 5.0, "kinetic_energy_and_motion": "Se 69%, Cu 29%; stretches Cu–Se"}, {"frequency_cm-1": 219, "symmetry": "B", "allowed_in": "Raman and infrared", "gruneisen_parameter": 1.76, "slope_cm-1_per_GPa": 4.6, "kinetic_energy_and_motion": "Se 65%, Cu 30%; bends BSe₄ groups"}, {"frequency_cm-1": 235, "symmetry": "A", "allowed_in": "Raman", "gruneisen_parameter": 1.29, "slope_cm-1_per_GPa": 3.6, "kinetic_energy_and_motion": "Se 100%; stretches B–Se symmetrically"}, {"frequency_cm-1": 353, "symmetry": "E", "allowed_in": "Raman and infrared", "gruneisen_parameter": 1.44, "slope_cm-1_per_GPa": 6.1, "kinetic_energy_and_motion": "Al 77%, Se 22%; stretches Al–Se"}, {"frequency_cm-1": 359, "symmetry": "B", "allowed_in": "Raman and infrared", "gruneisen_parameter": 1.53, "slope_cm-1_per_GPa": 6.6, "kinetic_energy_and_motion": "Al 74%, Se 25%; stretches Al–Se"}, {"frequency_cm-1": 534, "symmetry": "E", "allowed_in": "Raman and infrared", "gruneisen_parameter": 1.3, "slope_cm-1_per_GPa": 8.4, "kinetic_energy_and_motion": "B 94%; stretches B–Se antisymmetrically"}, {"frequency_cm-1": 539, "symmetry": "B", "allowed_in": "Raman and infrared", "gruneisen_parameter": 1.32, "slope_cm-1_per_GPa": 8.6, "kinetic_energy_and_motion": "B 93%; stretches B–Se antisymmetrically"}], "bulk_modulus_GPa": 83, "percent_change_of_axes_for_1_percent_of_volume": {"a": 0.36, "c": 0.29}}, "structure": {"cell": {"a": 5.424, "c": 10.442}, "sites": [["Cu", "2a", 0, 0, 0], ["Cu", "2c", 0, 0.5, 0.25], ["Al", "2b", 0, 0, 0.5], ["B", "2d", 0, 0.5, 0.75], ["Se", "8g", 0.222, 0.2754, 0.8645]], "relaxed_in": "r²SCAN", "starting_structure": "a calculated one from the Open Quantum Materials Database"}, "ground_state": {"method": "r²SCAN", "program": "dft", "energy_above_hull_meV_per_atom": 35, "magnetic_order": "none"}, "notes_on_the_results": {"notes": ["A separate calculation of its harmonic spectrum, by frozen waves, found no imaginary mode at its own wavevectors."]}, "run_times": {"this_property": ["r²SCAN relaxation in a fixed cell, 5 runs (8 atoms, 245 k-points): from 7 s (1 step) to 13 s (2 steps) on 16 vCPUs (AMD EPYC), summing to 50 s.", "r²SCAN DFPT Γ-point phonons with their ground state, 3 runs (8 atoms, 5×5×5 k-mesh): 18 to 30 s each on 16 vCPUs (AMD EPYC), summing to 70 s.", "Together these used 32 vCPU-minutes."]}}